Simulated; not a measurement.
{"defect": "a vacancy of Si", "passivant": "2 N in place of 2 C beside it", "place": "3.2 Å into the 4H-SiC from interface 1, the Si face, (0001), of 4H-SiC under nitrided SiO₂", "stack": "nitrided SiO₂ on the polar faces of 4H-SiC", "series": ["N at one Si vacancy (at Si136, a vacancy of Si) in a stack of nitrided SiO₂ on the polar faces of 4H-SiC, by the number of passivating atoms"], "model": "The clean cell has 283 atoms and is 11.1 × 11.1 Å in the plane. It repeats 15 Å of 4H-SiC and 12 Å of amorphous SiO₂, with no vacuum. In the plane the 4H-SiC has r²SCAN's lattice constant (a = 3.078 Å). The film is one small, fully bonded network of about 2.3 g/cm³, which stands in for the glass. It has five N atoms near interface 1, but its band edges and permittivity are taken as the pure oxide's. Interface 1 has six Si–O and five Si–N bonds to the film, with one C adatom on three Si. Interface 2 has three C–Si and three C–O bonds to the film, with eight threefold N atoms in place of C. The cell is one of 48 networks that were annealed by switching bonds under a model of springs, with three H atoms on chosen sorts of site. The learned potential PET-MAD relaxed the lowest, and r²SCAN chose among eight for a low energy, a clean gap, a small field in the channel and a usual density. The cell was aged until 47 anneals and pushes with PET-MAD proposed nothing that r²SCAN put 0.01 eV lower. r²SCAN then relaxed its atoms and its period. A real interface has many local structures, and this is only one.", "method": "Plane-wave PAW DFT in our DFT code, with waves that fade out about a cutoff of 510 eV and end at 561, the one k-point (¼, ¼, ¼) and 0.01 eV of Gaussian smearing. The meta-GGA r²SCAN and the screened hybrid HSE06 each relaxed all the atoms, at a fixed lattice. The learned potential PET-MAD, which knows no charge, relaxed 80 starts of the bare defect and 80 with the passivant, and proposed their forms. Rough neutral single points, and then the relaxed states' orbitals, suggested which charges could be stable with the Fermi level between about -0.3 and 3.4 eV on HSE06's scale below. No charge past ±4 was tried, nor past ±2 in a cell that differs from the clean one only by an O atom or an added H. r²SCAN relaxed the likeliest forms, and any that were built by rule, with the charge +4, +2, +1, 0, −1, −2, −3 or −4 when bare and +4, +3, +2, +1, 0, −1 or −2 with the passivant. In each charge that the bare defect or the passivated one held, it also relaxed any new form among the lowest two that another learned potential found from those forms and 32 or more distortions. For the bare and the passivated defect that search had two rounds, whose starts and forms are counted together, repeats included. The second had more and other distortions, and handed up to twice as many forms to r²SCAN. HSE06 relaxed the lowest of them, and further starts. Each charge's lowest state was then solved again with a free spin and a search for lower electronic states. A charge counts only if it stays at the defect, and its periodic images are removed by this study's own solution of Komsa and Pasquarello's model for layered dielectrics. The single points are only of the charges that HSE06 holds. So small a cell can't show a shallow level. A layer's band edges are calculated apart, in the same functional on a k-mesh, and lined up by the potential at its inner atoms. They are the bulk material's, and lack a thin layer's confinement, though a monolayer's are those of the lone sheet. A crystal's have r²SCAN's shift from spin–orbit coupling, which nothing else has, and a glass's lie in the tails of its bands. No energy has vibrations or temperature.", "known_errors": "Against 10 measured activation energies of H₂'s reaction with dangling bonds and of the H's loss, with zero-point terms, HSE06 was 0.35 eV off on average (16% of their size). That missed our marks, but beat predicting no change between like cases. The others' mean misses were: HISS 0.36 eV (17%), r²SCAN 0.39 eV (18%). At the Si and Ge of a channel, its barriers counted from H₂ in the gas were on average 0.33 eV too low (21%), and its energies to free an H atom 0.48 eV too high (18%). Some of the measured barriers count from H₂ dissolved in the oxide, which could move that first error by 0.1 eV (6%) either way. Those are all in Si, SiGe, SiC or SiO₂, and no other material's, passivant's or step's energy was checked. r²SCAN's anharmonic X–H stretches were on average 2.6% from 12 measured ones, some of them on free surfaces. That failed our check, as it did no better between like cases than predicting no change. Against 10 measured levels of dangling bonds at Si and SiC under SiO₂, HSE06 was 0.58 eV off on average (28% of the gap). That failed our check, as it did no better between like cases than predicting no change. On Si its +1/0 levels were on average 0.31 eV too low (28%), and its 0/−1 levels 0.13 eV too high (12%). On SiC those of a C adatom over a second-layer C, which may not be the measured centre, were 2.01 eV too high (62%). On the hollow site, which was tried afterwards, its +1/0 level was 0.43 eV too low (13%), and its 0/−1 level 0.92 eV too high (28%). Against 46 measured levels of main-group defects in bulk crystals, placed in the middle of such stacks' channels, HSE06 gave a value for 43, and was 0.13 eV off on average (7% of the gap). That missed our marks, but beat predicting no change between like cases. Against 24 measured levels of transition metals placed likewise, HSE06 was 0.18 eV off on average (13% of the gap). That passed our check. Against 9 measured levels in insulators, which are less surely assigned, HSE06 gave a value for 7, and was 0.54 eV off on average (8% of the insulator's calculated gap), mostly too low. That missed our marks, but beat predicting no change between like cases. Against 36 measured valence offsets at insulators, HSE06 was 0.73 eV off on average (36% of their size), mostly too low. That missed our marks, but beat predicting no change between like cases. HSE06's isotropic hyperfine couplings were a median of 22% from 9 measured ones. That missed our marks, but beat predicting no change between like cases. A 4×4 k-mesh moved r²SCAN's formation energies of seven defects by up to 0.03 eV (about 1%) in a stack on Si that is 12 Å wide, and a Si vacancy's by 0.18 eV (about 5%) in one of 11 Å. The search for forms had one round unless the method says two, and it can miss a lower one, above all in a glass. After one round, a harder search put some charge over 0.1 eV lower in r²SCAN in 18 of 70 random defects, by 0.55 eV on average (19% of those formation energies) and up to 1.3. After two, a third round did so in 8 of 50 others, by 0.47 eV on average (23% of those formation energies) and up to 1.0. A state with fewer than two unpaired electrons had our DFT code's light search for lower electronic states, and its standard one lowered none of 180 such states. In 139 defects, VASP's r²SCAN levels on the same structures differed by 0.02 eV on average (0.8% of the first layer's HSE06 gap). In 73 cases drawn at random, a wider search from another seed found a passivated form over 0.1 eV lower in r²SCAN for 21, by up to 3.44 eV (74% of its binding energy). In 69 cases, VASP's r²SCAN binding energy on the same structures differed by 0.03 eV on average (0.5%).", "notes": ["Bare: In HSE06's charge +2, +1 and 0 a neighbouring C has moved into the vacant site and left its own, which makes another defect. So a level between such a charge and another joins two different defects.", "Bare: In HSE06's charge +2 and +1 the defect's rebonding has left Si139 short of a bond, about 3 Å away and 3.2 Å into the 4H-SiC from interface 1, the Si face, (0001), of 4H-SiC under nitrided SiO₂. A carrier on such an atom counts as staying at the defect, but the place given and the model of the images don't follow it there. ", "Bare: HSE06's charge 0 has opposed spins, and is a broken-symmetry state.", "Bare: At a level outside the gap of 4H-SiC, one of the two charges would in time give its carrier to those bands. It stays at the defect here, since this thin cell's gap is wider or its own atoms hold it.", "With the passivant: HSE06's charge 0 has opposed spins, and is a broken-symmetry state."], "conventions": "Edges, levels and orbitals count from each functional's own valence edge of 4H-SiC, where that layer comes nearest to the bare defect. A built-in field makes that edge vary with depth, which moves any energy that changes the charge. A binding energy is what it takes to remove the passivant, and a reaction energy is negative where passivation gives energy off. A solid element has its r²SCAN structure, a dense k-mesh, and no spin unless it's Cr, Mn, Fe, Co or Ni. An energy at an edge or at mid-gap has the Fermi level there in 4H-SiC, and each defect in its lowest held charge. Atoms keep their numbers in the clean stack, added ones follow those, and z runs across the layers. Each near atom is at its periodic image nearest the defect, so a bond may cross the cell's edge. An IAO charge is an atom's charge in our DFT code's intrinsic atomic orbitals.", "band_edges_eV": {"HSE06": {"4H-SiC": {"valence": 0.0, "conduction": 3.13}, "amorphous SiO₂": {"valence": -2.52, "conduction": 4.95}}, "HISS": {"4H-SiC": {"valence": 0.0, "conduction": 3.67}, "amorphous SiO₂": {"valence": -2.9, "conduction": 5.64}}, "TASK": {"4H-SiC": {"valence": 0.0, "conduction": 2.96}, "amorphous SiO₂": {"valence": -2.35, "conduction": 6.15}}, "r²SCAN": {"4H-SiC": {"valence": 0.0, "conduction": 2.6}, "amorphous SiO₂": {"valence": -2.09, "conduction": 4.27}}, "G₀W₀ from HSE06, in the bulk crystal, on HSE06's scale, with no like correction to the defect's levels": {"known_error": "G₀W₀'s edges aren't shown to be better than the hybrids'. It has no vertex terms or vibrations, its gap of Si is 1.41 eV, or 26% over the 1.12 measured at room temperature, and a start from r²SCAN made seven crystals' gaps 6 to 15% narrower.", "4H-SiC": {"valence": -0.68, "conduction": 3.01}}}, "reaction_energy_at_mid-gap_eV": {"exchanging atoms with N₂ molecules and graphite": {"HSE06": -5.23, "HISS": -5.94, "r²SCAN": -6.0}}, "effect on the gap of 4H-SiC": {"bare, it has a deep level in the gap; with the passivant, it has a deep level in the gap": ["HSE06", "HISS", "TASK", "r²SCAN"]}, "lowest_held_charges_as_the_Fermi_level_rises_through_that_gap": {"bare": {"HSE06": ["+2", "+1", "0", "−2", "−3"], "HISS": ["+2", "+1", "0", "−1", "−2", "−3"], "TASK": ["+2", "+1", "−1", "−2", "−3", "−4"], "r²SCAN": ["+2", "+1", "−1", "−2", "−3"]}, "passivated": {"HSE06": ["0", "−1", "−2"], "HISS": ["0", "−1", "−2"], "TASK": ["0", "−1", "−2"], "r²SCAN": ["0", "−1", "−2"]}}, "charge_transition_levels_eV": {"bare": {"+2/+1": {"HSE06": 1.01, "HISS": 1.16, "TASK": 0.73, "r²SCAN": 0.64}, "+1/0": {"HSE06": 1.8, "HISS": 2.1, "TASK": 1.58, "r²SCAN": 1.41}, "+1/−1": {"HSE06": 2.01, "HISS": 2.15, "TASK": 1.34, "r²SCAN": 1.33}, "0/−1, which are never the lowest together in HSE06": {"HSE06": 2.21, "HISS": 2.2, "TASK": 1.09, "r²SCAN": 1.26}, "0/−2": {"HSE06": 2.16, "HISS": 2.39, "TASK": 1.37, "r²SCAN": 1.48}, "−1/−2, which are never the lowest together in HSE06": {"HSE06": 2.1, "HISS": 2.58, "TASK": 1.65, "r²SCAN": 1.71}, "−2/−3": {"HSE06": 2.77, "HISS": 3.15, "TASK": 2.4, "r²SCAN": 2.41}, "−3/−4": {"HSE06": 3.24, "HISS": 3.72, "TASK": 2.92, "r²SCAN": 2.88}}, "passivated": {"0/−1": {"HSE06": 1.54, "HISS": 1.96, "TASK": 1.1, "r²SCAN": 1.14}, "−1/−2": {"HSE06": 2.2, "HISS": 2.65, "TASK": 1.8, "r²SCAN": 1.83}}}, "agreement_of_the_functionals": {"all_give_the_reaction_with_the_elements_one_sign": true}, "bare_at_mid-gap_in_HSE06": [{"charge": "+1", "net_spin_moment_mu_B": 1, "atoms": [{"atom": "C121", "bonds_angstrom": {"C122": 1.588, "Si150": 1.91, "Si144": 1.925, "Si106": 1.962}, "bond_angles_degrees": [100.2, 101.4, 105.3, 105.6, 120.5, 122.0], "iao_charge": -0.75, "iao_charge_in_the_clean_stack": -1.06}, {"atom": "C131", "bonds_angstrom": {"C122": 1.565, "Si141": 1.926, "Si147": 1.928, "Si116": 1.958}, "bond_angles_degrees": [101.7, 101.8, 106.2, 106.2, 119.7, 120.0], "iao_charge": -0.74, "iao_charge_in_the_clean_stack": -1.05}, {"atom": "C122", "bonds_angstrom": {"C131": 1.565, "C121": 1.588, "C151": 1.616}, "bond_angles_degrees": [116.7, 119.5, 120.4], "iao_charge": -0.04, "iao_charge_in_the_clean_stack": -1.08}, {"atom": "C151", "bonds_angstrom": {"C122": 1.616, "Si167": 1.921, "Si172": 1.931, "Si166": 1.943}, "bond_angles_degrees": [102.0, 104.7, 108.7, 110.7, 115.2, 116.0], "iao_charge": -0.76, "iao_charge_in_the_clean_stack": -1.03}, {"atom": "Si107", "bonds_angstrom": {"C92": 1.886, "C94": 1.888, "C91": 1.891, "Si137": 2.571}, "bond_angles_degrees": [73.0, 107.3, 109.7, 111.1, 123.3, 124.9], "iao_charge": 0.74, "iao_charge_in_the_clean_stack": 1.06}, {"atom": "Si137", "bonds_angstrom": {"C152": 1.742, "C123": 1.861, "C133": 1.872, "Si107": 2.571}, "bond_angles_degrees": [99.5, 101.1, 101.5, 102.6, 115.8, 137.2], "iao_charge": 0.86, "iao_charge_in_the_clean_stack": 1.1}, {"atom": "Si139", "bonds_angstrom": {"C125": 1.83, "C127": 1.831, "C154": 1.834}, "bond_angles_degrees": [112.6, 115.1, 116.2], "iao_charge": 1.05, "iao_charge_in_the_clean_stack": 1.06}], "distances_across_the_defect_angstrom": {"C131–C122": 1.57, "C121–C122": 1.59, "C122–C151": 1.62, "C121–C131": 2.68, "C131–C151": 2.75, "C121–C151": 2.78}, "new_bonds_angstrom": {"Si107–Si137": 2.57, "C121–C122": 1.59, "C122–C131": 1.57, "C122–C151": 1.62}, "broken_bonds_angstrom": {"Si107–C122": 3.58, "C122–Si137": 3.52, "C122–Si139": 3.62}, "largest_move_of_a_host_atom_angstrom": {"within 5 Å": 2.38, "beyond": 0.18}, "hirshfeld_spins": {"C122": 0.49}, "hyperfine_couplings_MHz": [{"atom": "C122", "isotope": "C-13", "isotropic": 125.2, "principal_values": [61.2, 61.2, 253.1]}, {"atom": "Si141", "isotope": "Si-29", "isotropic": -79.0, "principal_values": [-88.8, -74.7, -73.4]}, {"atom": "Si172", "isotope": "Si-29", "isotropic": -80.4, "principal_values": [-88.8, -76.5, -76.0]}, {"atom": "Si150", "isotope": "Si-29", "isotropic": -71.8, "principal_values": [-80.8, -68.0, -66.7]}], "localised_orbitals": [{"eV": 0.69, "spin": "up", "filling": 1.0, "share_on_the_near_atoms": 0.77, "largest_shares": {"C122": 0.36, "C131": 0.07, "C121": 0.07, "C151": 0.06}}, {"eV": 2.82, "spin": "down", "filling": 0.0, "share_on_the_near_atoms": 0.69, "largest_shares": {"C122": 0.33}}], "included_correction_for_periodic_images_eV": 0.08}], "passivated_in_HSE06": [{"charge": "0", "net_spin_moment_mu_B": 0, "atoms": [{"atom": "N284", "bonds_angstrom": {"Si150": 1.766, "Si144": 1.767, "Si106": 1.77}, "bond_angles_degrees": [115.0, 115.4, 115.6], "iao_charge": -1.05}, {"atom": "N285", "bonds_angstrom": {"Si147": 1.773, "Si116": 1.778, "Si141": 1.78}, "bond_angles_degrees": [114.7, 115.2, 116.1], "iao_charge": -1.05}, {"atom": "C122", "bonds_angstrom": {"Si107": 1.806, "Si137": 1.818, "Si139": 1.835}, "bond_angles_degrees": [108.2, 116.9, 120.6], "iao_charge": -0.85, "iao_charge_in_the_clean_stack": -1.08}, {"atom": "C151", "bonds_angstrom": {"Si167": 1.848, "Si172": 1.86, "Si166": 1.863}, "bond_angles_degrees": [117.0, 117.0, 125.4], "iao_charge": -0.83, "iao_charge_in_the_clean_stack": -1.03}], "distances_across_the_defect_angstrom": {"C122–C151": 3.84}, "new_bonds_angstrom": {"Si106–N284": 1.77, "Si116–N285": 1.78, "Si141–N285": 1.78, "Si144–N284": 1.77, "Si147–N285": 1.77, "Si150–N284": 1.77}, "largest_move_of_a_host_atom_angstrom": {"within 5 Å": 0.47, "beyond": 0.11}, "hirshfeld_spins": {"C151": -0.6, "C122": 0.58}, "localised_orbitals": [{"eV": 2.0, "spin": "up", "filling": 0.0, "share_on_the_near_atoms": 0.61, "largest_shares": {"C151": 0.57}}, {"eV": 2.2, "spin": "down", "filling": 0.0, "share_on_the_near_atoms": 0.64, "largest_shares": {"C122": 0.54}}], "included_correction_for_periodic_images_eV": 0.0}, {"charge": "−1", "net_spin_moment_mu_B": 1, "atoms": [{"atom": "N284", "bonds_angstrom": {"Si106": 1.755, "Si150": 1.767, "Si144": 1.767}, "bond_angles_degrees": [115.0, 115.9, 116.6], "iao_charge": -1.05}, {"atom": "N285", "bonds_angstrom": {"Si116": 1.763, "Si147": 1.773, "Si141": 1.781}, "bond_angles_degrees": [115.6, 115.7, 116.2], "iao_charge": -1.04}, {"atom": "C122", "bonds_angstrom": {"Si107": 1.799, "Si137": 1.818, "Si139": 1.835}, "bond_angles_degrees": [108.6, 116.4, 121.2], "iao_charge": -0.85, "iao_charge_in_the_clean_stack": -1.08}, {"atom": "C151", "bonds_angstrom": {"Si167": 1.78, "Si172": 1.786, "Si166": 1.799}, "bond_angles_degrees": [115.8, 116.1, 125.2], "iao_charge": -1.2, "iao_charge_in_the_clean_stack": -1.03}], "distances_across_the_defect_angstrom": {"C122–C151": 3.75}, "new_bonds_angstrom": {"Si106–N284": 1.76, "Si116–N285": 1.76, "Si141–N285": 1.78, "Si144–N284": 1.77, "Si147–N285": 1.77, "Si150–N284": 1.77}, "largest_move_of_a_host_atom_angstrom": {"within 5 Å": 0.37, "beyond": 0.11}, "hirshfeld_spins": {"C122": 0.57}, "hyperfine_couplings_MHz": [{"atom": "C122", "isotope": "C-13", "isotropic": 104.7, "principal_values": [42.3, 42.4, 229.4]}, {"atom": "Si139", "isotope": "Si-29", "isotropic": 33.6, "principal_values": [32.1, 33.2, 35.6]}, {"atom": "Si107", "isotope": "Si-29", "isotropic": 32.4, "principal_values": [29.2, 32.6, 35.2]}, {"atom": "C127", "isotope": "C-13", "isotropic": 23.4, "principal_values": [19.2, 19.3, 31.9]}], "localised_orbitals": [{"eV": 0.13, "spin": "up", "filling": 1.0, "share_on_the_near_atoms": 0.4, "largest_shares": {"C122": 0.16, "C127": 0.05, "C123": 0.04, "N285": 0.04}}, {"eV": 1.21, "spin": "up", "filling": 1.0, "share_on_the_near_atoms": 0.61, "largest_shares": {"C151": 0.54}}, {"eV": 1.25, "spin": "down", "filling": 1.0, "share_on_the_near_atoms": 0.62, "largest_shares": {"C151": 0.52}}, {"eV": 2.61, "spin": "down", "filling": 0.0, "share_on_the_near_atoms": 0.63, "largest_shares": {"C122": 0.52}}], "included_correction_for_periodic_images_eV": 0.06, "near_atoms_angstrom": {"N285": [1.61, -0.77, -0.24], "N284": [-1.78, 0.1, -0.28], "Si150": [-1.98, -1.49, 0.45], "Si116": [1.45, -0.62, -1.99], "Si141": [1.02, -2.29, 0.47], "Si106": [-1.58, 0.15, -2.03], "C122": [0.68, 2.57, -0.36], "C124": [-0.7, -2.74, -0.16], "C151": [0.14, 0.71, 2.85], "Si147": [3.11, -0.13, 0.46], "Si144": [-2.8, 1.37, 0.4], "Si107": [0.61, 2.36, -2.14], "Si172": [-0.27, -1.01, 3.1], "Si139": [2.28, 2.85, 0.5], "C96": [1.01, -2.32, -2.67], "C105": [-1.98, -1.57, -2.7], "Si137": [-0.71, 3.62, 0.16], "Si166": [-1.03, 2.08, 2.91], "Si167": [1.85, 1.15, 3.08], "C133": [-2.43, 3.07, -0.3], "C102": [3.14, -0.1, -2.68], "C99": [-2.84, 1.36, -2.73], "C135": [-3.68, -2.06, -0.17], "C128": [2.28, -3.57, -0.13], "C132": [4.43, -1.35, -0.14], "C126": [-4.55, 0.9, -0.17]}}, {"charge": "−2", "net_spin_moment_mu_B": 0, "atoms": [{"atom": "N284", "bonds_angstrom": {"Si106": 1.753, "Si150": 1.758, "Si144": 1.765}, "bond_angles_degrees": [115.8, 115.8, 117.2], "iao_charge": -1.04}, {"atom": "N285", "bonds_angstrom": {"Si116": 1.761, "Si147": 1.77, "Si141": 1.773}, "bond_angles_degrees": [115.6, 116.4, 116.8], "iao_charge": -1.04}, {"atom": "C122", "bonds_angstrom": {"Si107": 1.743, "Si137": 1.764, "Si139": 1.778}, "bond_angles_degrees": [107.1, 114.1, 119.0], "iao_charge": -1.22, "iao_charge_in_the_clean_stack": -1.08}, {"atom": "C151", "bonds_angstrom": {"Si172": 1.775, "Si167": 1.777, "Si166": 1.796}, "bond_angles_degrees": [115.4, 116.7, 126.2], "iao_charge": -1.21, "iao_charge_in_the_clean_stack": -1.03}], "distances_across_the_defect_angstrom": {"C122–C151": 3.72}, "new_bonds_angstrom": {"Si106–N284": 1.75, "Si116–N285": 1.76, "Si141–N285": 1.77, "Si144–N284": 1.77, "Si147–N285": 1.77, "Si150–N284": 1.76}, "largest_move_of_a_host_atom_angstrom": {"within 5 Å": 0.4, "beyond": 0.12}, "localised_orbitals": [{"eV": 1.56, "spin": "both", "filling": 1.0, "share_on_the_near_atoms": 0.61, "largest_shares": {"C151": 0.36, "C122": 0.16, "C181": 0.06}}, {"eV": 1.93, "spin": "both", "filling": 1.0, "share_on_the_near_atoms": 0.62, "largest_shares": {"C122": 0.38, "C151": 0.18}}], "included_correction_for_periodic_images_eV": 0.29}], "higher_forms_with_the_passivant": {"charge 0": {"r²SCAN": [{"eV_higher": 0.69, "net_spin_moment_mu_B": 0, "new_bonds_angstrom": {"Si106–N284": 1.77, "Si116–N285": 1.77, "Si141–N285": 1.78, "Si144–N284": 1.77, "Si147–N285": 1.77, "Si150–N284": 1.77}}]}}, "charges_tried_and_not_held_with_the_passivant": {"r²SCAN": {"+4": "a hole lay in the stack's own filled states, wholly or in part", "+3": "a hole lay in the stack's own filled states, wholly or in part", "+1": "the charge or a change of bonds went elsewhere in the stack"}}, "run_times": ["r²SCAN relaxation in our DFT code, 8 runs (282 to 283 atoms): 42 to 388 s each on 16 vCPUs (AMD EPYC, Intel Xeon, Intel Xeon 6975P-C).", "search of the defect's forms with the learned potential PET-MAD, 4 runs (282 atoms): 410 to 648 s each on 16 vCPUs (AMD EPYC, Intel Xeon).", "r²SCAN single point with a search for lower states in our DFT code (283 atoms): 96 s on 16 vCPUs (AMD EPYC).", "r²SCAN rough single points on the proposed forms in our DFT code, 8 runs (282 atoms): 28 to 253 s each on 16 vCPUs (AMD EPYC 9755, Intel Xeon, Intel Xeon 6975P-C).", "r²SCAN relaxation in our DFT code, 50 runs (282 to 283 atoms): 10 to 43 s each on one H100.", "relaxations with a learned potential, and not DFT, 20 runs (282 atoms): 4 to 23 s each on one shared H100.", "r²SCAN single point with a search for lower states in our DFT code, 11 runs (282 atoms): 11 to 38 s each on one H100.", "HSE06 relaxation in our DFT code (283 atoms): 272 s on 16 vCPUs (AMD EPYC).", "HSE06 single point with a search for lower states in our DFT code, 11 runs (282 to 283 atoms): 31 to 116 s each on one H100.", "HSE06 relaxation in our DFT code, 13 runs (282 atoms): 14 to 30 s each on one H100.", "HISS single point with a search for lower states in our DFT code, 10 runs (282 atoms): 45 to 114 s each on one H100.", "HISS single point with a search for lower states in our DFT code (283 atoms): 56 s on one H200.", "TASK single point with a search for lower states in our DFT code, 10 runs (282 atoms): 11 to 39 s each on one H100.", "TASK single point with a search for lower states in our DFT code (283 atoms): 86 s on 16 vCPUs (AMD EPYC)."]}